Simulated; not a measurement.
{"formula": "La3Ti4O12", "space_group": "Amm2", "property": "magnetic ground state among collinear orders", "method": {"name": "r²SCAN+U (U = 1.4 eV on Ti)", "program": "dft", "known_error": "On oxides and halides with a U in our tests, it told rightly whether a magnet has a net moment or is an antiferromagnet in 158 of 184, missed measured ordered moments by 0.3 μB on average, and gave an order to 10 of 11 that really have none. Its competing phases and elements may have used any of our builds. Put on one zero, their energies agreed within 0.13 meV per atom in nine of ten, but about one magnetic run in fifty ended in another state."}, "notes": ["The moments are spins alone, and a site's is that within a sphere whose radius is about 0.4 of its atom's shortest bond.", "The polarisation is averaged over about 0.1 eV."], "caution": "Some of these results are doubtful; see the notes after them.", "structure": {"cell": {"a": 7.784, "b": 7.741, "c": 7.848}, "sites": [["La", "2a", 0, 0, 0], ["La", "2a", 0, 0, 0.4946], ["La", "2b", 0.5, 0, 0.4945], ["Ti", "8f", 0.2584, 0.2499, 0.7481], ["O", "4c", 0.1995, 0, 0.7515], ["O", "4c", 0.2807, 0, 0.2594], ["O", "4d", 0, 0.207, 0.2456], ["O", "4e", 0.5, 0.2112, 0.7431], ["O", "8f", 0.2381, 0.2381, 0.4998]], "relaxed_in": "r²SCAN+U (U = 1.4 eV on Ti)", "starting_structure": "a calculated one from the Materials Project"}, "values": {"magnetic_order": "ferromagnetic", "kind_of_order_is_decided_in_this_method": false, "net_moment_μB_per_formula_unit": 1.0, "magnetisation_T": 0.049, "site_moments_μB": {"Ti": 0.18}, "spin_polarisation_at_fermi_level_percent": 98, "whole_band_gap_of_the_insulating_spin_eV": 3.35, "list_of_orders": [{"order": "parallel spins", "energy_meV_per_magnetic_atom": 0}, {"order": "no moments", "energy_meV_per_magnetic_atom": 12.2}]}, "ground_state": {"method": "r²SCAN+U", "program": "dft", "energy_above_hull_meV_per_atom": 35}, "notes_on_the_results": {"notes": ["By their coarse meshes of k-points, the list's energies can be several meV off.", "Another structure of this formula, one built by analogy with a form of Nd₃Ti₄O₁₂, in space group Pnma, lies 24 meV per atom below the crystal.", "The magnetic order is undecided, since a rougher run with opposed spins, which are slight within the atomic spheres, ended near or below parallel spins and wasn't followed up. The values are for the lowest of the other states. The pairs that O bridges at over 140° are Ti–O–Ti at 3.76 to 4.02 Å (153 to 169°).", "No state is clearly lower than this one, of those found from 17 collinear starts. The list's distances and energies, per Ti, are from rougher runs with fewer k-points, on the structure relaxed from parallel spins. With the full k-points, and relaxed only where that promised a gain, the best other state lies 9.7 meV per Ti higher. One rougher run, whose opposed spins are slight within the atomic spheres, ended 0.9 meV per Ti below parallel spins, and isn't counted among the other states. So parallel spins may lead by less or not at all.", "The electrons with a U may settle in several states, and this is the lowest that a search found in this cell.", "It is a half-metal, with its gap in the minority spin.", "The crystal comes out as a metal with its U, which suits insulators: a U favours moments, and an order of charges or orbitals that would open a gap can be missed."]}}